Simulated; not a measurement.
{"formula": "V4CAs2", "space_group": "Pbam", "property": "electric field gradients and quadrupole couplings", "method": {"name": "r²SCAN", "program": "dft", "known_error": "In our tests on 74 crystals, none a known magnet or with a U, 83 quadrupole couplings lay typically 10% from the measured ones, but small ones can be far off, and in four salts with nearly degenerate d orbitals Fe's Mössbauer splittings were mostly 1.6 to 3 times too large."}, "notes": ["The gradients are for atoms at rest. Vzz is the tensor's principal value of largest size. A coupling is the size of eQVzz/h, for the isotope's tabulated quadrupole moment Q (Stone, IAEA, INDC(NDS)-0833, 2021). A site's number counts its element's sites in the structure's order.", "The gradients are those of the magnetic state, whose order, uneven filling of the orbitals or slight distortion can give a site a gradient or an asymmetry that the structure's symmetry forbids. Where it makes a site's atoms differ, the largest is given. An NQR line leaves out the hyperfine field of that order, which would split it.", "The remaining notes are on the crystal's structure and ground state.", "r²SCAN can give a metal moments that are too large, or that the real one lacks, and can choose the wrong order."], "caution": "Some of these results are doubtful; see the notes after them.", "values": {"sites": {"V1": {"Vzz_1e21_V_per_m2": -5.78, "asymmetry": 0.08, "isotope": "51V", "quadrupole_coupling_size_MHz": 7.27, "highest_NQR_line_MHz": 1.56}, "V2": {"Vzz_1e21_V_per_m2": 3.67, "asymmetry": 0.86, "isotope": "51V", "quadrupole_coupling_size_MHz": 4.61, "highest_NQR_line_MHz": 0.91}, "C": {"Vzz_1e21_V_per_m2": -0.58, "asymmetry": 0.72}, "As": {"Vzz_1e21_V_per_m2": -8.27, "asymmetry": 0.7, "Vzz_axis": "at 50° to its shortest bond (to V)", "isotope": "75As", "quadrupole_coupling_size_MHz": 62.2, "highest_NQR_line_MHz": 33.5}}}, "structure": {"cell": {"a": 6.274, "b": 9.262, "c": 3.145}, "sites": [["V", "4g", 0.1308, 0.195, 0], ["V", "4h", 0.1854, 0.928, 0.5], ["C", "2a", 0, 0, 0], ["As", "4h", 0.0699, 0.6499, 0.5]], "relaxed_in": "r²SCAN", "starting_structure": "a calculated one from the Alexandria database"}, "ground_state": {"method": "r²SCAN", "program": "dft", "energy_above_hull_meV_per_atom": 44, "magnetic_order": "antiferromagnetic"}, "notes_on_the_results": {"notes": ["By Löwdin's projections, As's p orbital along the axis of Vzz holds 1.33 electrons, and the two across it 1.22 each on average. These counts move charge from anions to cations, so they compare only between sites with like neighbours, and to about 0.03 electron. In our tests an imbalance of under 0.2 electron followed the gradient poorly.", "At V1, V2 and C, a coarser mesh of k-points may change the gradient by up to a quarter, or by 0.04 × 10²¹ V/m² where it is small.", "Where the asymmetry is near 1, Vzz's sign and axis say little."]}, "run_times": {"this_property": ["r²SCAN single point with electric field gradients, 2 runs (28 atoms, spin-polarised): 59 s (150 k-points) and 75 s (280 k-points) on 16 vCPUs (AMD EPYC).", "r²SCAN single point (28 atoms, 240 k-points, spin-polarised): 1.7 min on 16 vCPUs (AMD EPYC).", "Together these used 63 vCPU-minutes."]}}